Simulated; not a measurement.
{"formula": "LiSr2B5O10", "space_group": "P2_1/m", "property": "band gap", "method": {"name": "HSE06, without phonons or spin–orbit coupling, but for the values that name the coupling", "program": "dft"}, "notes": ["Coordinates of k are in the reciprocal axes of the conventional cell."], "values": {"band_gap_eV": 7.01, "gap_type": "indirect", "valence_top_at": "zone-boundary point k = (0, 0, 0.5)", "conduction_bottom_at": "Γ", "least_direct_gap_eV": 7.21, "least_direct_gap_at": "Γ", "band_gap_with_spin_orbit_eV": 7.02}, "structure": {"cell": {"a": 4.376, "b": 14.191, "c": 6.366, "beta": 103.09}, "sites": [["Li", "2e", 0.0039, 0.25, 0.462], ["Sr", "4f", 0.3336, 0.0823, 0.192], ["B", "2e", 0.7961, 0.25, 0.0016], ["B", "4f", 0.0513, 0.0758, 0.6746], ["B", "4f", 0.4376, 0.6616, 0.3273], ["O", "2e", 0.0385, 0.25, 0.173], ["O", "2e", 0.634, 0.25, 0.5762], ["O", "4f", 0.1734, 0.0092, 0.8164], ["O", "4f", 0.2235, 0.1429, 0.5944], ["O", "4f", 0.2754, 0.5818, 0.4046], ["O", "4f", 0.3377, 0.666, 0.0897]], "relaxed_in": "r²SCAN", "starting_structure": "a guess, made by putting other elements into another crystal's structure, and relaxing or resizing it with learned potentials"}, "ground_state": {"method": "r²SCAN", "program": "dft", "energy_above_hull_meV_per_atom": 3, "band_gap_eV": 5.85, "magnetic_order": "none"}, "notes_on_the_results": {"notes": ["The gap with spin–orbit coupling is HSE06's, plus the 0.01 eV that the coupling adds to the gap in r²SCAN on this structure."], "on_the_method": {"known_error": "In our tests on 19 crystals other than halides to which it gave over 6 eV, HSE06 missed the measured gap, mostly an edge of absorption, by 0.65 eV on average, and was usually too narrow."}}, "run_times": {"this_property": ["HSE06 single point with band energies (36 atoms, 18 k-points, bands at 8 k-points): 20 s on 16 vCPUs (AMD EPYC).", "r²SCAN+SOC single point with band energies (36 atoms, 24 k-points, with a search for the band edges over many further k-points): 25 s on 16 vCPUs (Intel Xeon).", "Together these used 12 vCPU-minutes.", "Of these, the runs added for a study of the band edges with spin–orbit coupling (methods run: r²SCAN+SOC) used 6.7 vCPU-minutes.", "A calculation may also rest on runs that weren't added for it."]}}